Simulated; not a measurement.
{"reaction": "Nb(NtBu)(OMe)3 → Nb(NtBu)(OMe)2 + OMe", "what": "Loss of OMe from (tert-butylimido)trimethoxoniobium as a radical, in the gas", "ligands": {"NtBu": "tert-butylimido", "OMe": "methoxo"}, "about": "Each species is calculated as one uncharged molecule in vacuum, in its lowest form found, whatever its form in a real solid, liquid or vapour. Molecules are chosen to fill series, and some have never been made.", "series": ["Loss of OMe from M(NtBu)(OMe)3 as a radical, in the gas", "Loss of X from Nb(NtBu)X3 as a radical, in the gas"], "method": {"program": "The DFT code, in Gaussian basis sets, with all electrons and scalar relativity (X2C).", "structures": "Shapes, conformers and spins were searched with the learned potential OrbMol-v2. The lowest few of each spin were then relaxed in PBE0-D3(BJ), which also gave the harmonic vibrations. That used x2c-TZVPPall on C and H, and the energies' basis on other atoms.", "energies": "Single points on those structures, each with a search for lower electronic states, in x2c-TZVPPall (quadruple zeta from K on) with added diffuse functions, and with no counterpoise correction. Open shells are unrestricted, and so is a singlet where that lowers it. Each species has the spin that is lowest in ωB97M-V, which is the main method. ωB97M(2) is a double hybrid. Its second-order term can fail badly for a partly filled d shell, above all in the first row.", "CCSD(T)": "On restricted Hartree–Fock orbitals, in x2c-TZVPPall, plus MP2's change on going to x2c-QZVPPall with added diffuse functions. Hf to Hg instead have cc-pwCVTZ-PP and cc-pwCVQZ-PP, with core potentials. The valence is correlated, with any shells just under it, and the rest is frozen. It isn't extrapolated to a complete basis.", "thermal_terms": "An ideal gas at 1 bar, of rigid rotors with PBE0-D3(BJ)'s unscaled harmonic vibrations. The entropy of modes under about 100 cm⁻¹ is damped by Grimme's formula. Only one conformer counts, so entropies and free energies of floppy molecules are rough. All the methods share these terms, and the spin–orbit shift.", "charges_and_bond_orders": "Intrinsic charges and spin populations come from the DFT code's own form of intrinsic atomic orbitals, and bond orders are Wiberg–Mayer indices in similar orbitals.", "spin_orbit_coupling": "Its shift is that of self-consistent two-component PBE0, in a triple-zeta basis with spin–orbit core potentials on heavy atoms. A light degenerate radical has its first-order lowering instead, and a free F, Cl or Br atom has its hydride's shift plus that lowering (an atom's from the DFT code's built-in PBE atom)."}, "check_against_measurements": "This reaction counts as unchecked, as the check had too few cases like it. On 30 measured transition metals' bond enthalpies (nearly all to F, Cl or methyl, and none of them to Zr or Hf), ωB97M-V is off by a mean of 18 kJ/mol (4.8%), and passes the marks that were set beforehand.", "check_of_the_search": "Of 139 random reactions that were searched again, with 2.5 times the effort and other random starts, 0 of 263 species and 2 of 32 saddles came out over 4 kJ/mol lower. The largest fall in a barrier was 41 kJ/mol (13%). The reaction enthalpies moved by a mean of 0.1 kJ/mol (0.04%). That leaves out 1 whose repeat hadn't ended.", "products_less_reactants": {"enthalpy_at_298_K_kJ_per_mol": {"ωB97M-V": 434.6, "PBE0-D3(BJ)": 425.7, "r²SCAN-D4": 427.2, "ωB97M(2)": 443.5, "CCSD(T)": 445.5}, "agreement": "The 5 values agree on its sign. They span 20 kJ/mol, or 5% of ωB97M-V's.", "its_parts_kJ_per_mol": {"ωB97M-V electronic energy": 449.3, "spin–orbit shift": -0.9, "PBE0-D3(BJ) zero-point energy": -16.1, "heating to 298 K": 2.3}, "PBE0-D3(BJ)_entropy_at_298_K_J_per_mol_K": 196, "ωB97M-V_Gibbs_energy_at_1_bar_kJ_per_mol": {"298 K": 376, "500 K": 335, "700 K": 294}, "D3(BJ)_dispersion's_part_of_PBE0's_value_kJ_per_mol": 13.3}, "the_broken_bond_in_PBE0-D3(BJ)": {"ligand": "OMe", "distances_Å": {"Nb–O": 1.898}, "bond_order": 0.89, "relaxed_force_constant_N_per_m": 368, "ligand's_intrinsic_charge_e": -0.39, "ligand's_Bader_charge_e": -0.6, "electronic_energy_to_part_the_unrelaxed_fragments_kJ_per_mol": 465, "their_relaxation_afterwards_kJ_per_mol": {"the rest": -20, "the ligand": -5}}, "ceilings_on_the_rate": {"method": "A rough ceiling, as no path was searched: the equilibrium constant, times the rate at which the two products would rejoin if every collision of hard spheres 5 Å across did so, and at most kT/h. A barrier to rejoining, a change of spin or the need to line up makes the real rate lower, perhaps by powers of ten. It's the forward rate alone, in the high-pressure limit, so a small molecule at a reactor's pressure can be far slower, and a surface far faster. The rates aren't checked against measurements, and an error of 10 kJ/mol changes one 8-fold at 300 °C. The methods share their entropies, whose error can be tenfold too, and isn't in the spread.", "200 °C": {"log10_of_the_rate_per_s": {"ωB97M-V": -27.7, "PBE0-D3(BJ)": -26.7, "r²SCAN-D4": -26.9, "ωB97M(2)": -28.7, "CCSD(T)": -28.9}, "spread_across_methods_in_powers_of_ten": 2.2, "in_ωB97M-V": {"set_by": "the products' parting", "ΔH_kJ_per_mol": 433, "log10_of_the_prefactor_of_exp(−ΔH/RT)_per_s": 20.1}}, "300 °C": {"log10_of_the_rate_per_s": {"ωB97M-V": -19.3, "PBE0-D3(BJ)": -18.5, "r²SCAN-D4": -18.7, "ωB97M(2)": -20.2, "CCSD(T)": -20.3}, "spread_across_methods_in_powers_of_ten": 1.8, "in_ωB97M-V": {"set_by": "the products' parting", "ΔH_kJ_per_mol": 433, "log10_of_the_prefactor_of_exp(−ΔH/RT)_per_s": 20.1}}, "400 °C": {"log10_of_the_rate_per_s": {"ωB97M-V": -13.4, "PBE0-D3(BJ)": -12.8, "r²SCAN-D4": -12.9, "ωB97M(2)": -14.1, "CCSD(T)": -14.3}, "spread_across_methods_in_powers_of_ten": 1.5, "in_ωB97M-V": {"set_by": "the products' parting", "ΔH_kJ_per_mol": 432, "log10_of_the_prefactor_of_exp(−ΔH/RT)_per_s": 20.0}}}, "species": [{"species": "Nb(NtBu)(OMe)3", "name": "(tert-butylimido)trimethoxoniobium", "formula": "C7H18NNbO3", "spin": "singlet", "starts_relaxed": {"by the learned potential": 48, "by DFT, until clearly higher": 2}, "in_PBE0-D3(BJ)": {"bonds_to_the_centre": [{"ligand": "NtBu", "count": 1, "distances_Å": {"Nb–N": 1.751}, "bond_order": 2.03, "relaxed_force_constant_N_per_m": 715, "ligand's_intrinsic_charge_e": -0.42}, {"ligand": "OMe", "count": 3, "distances_Å": {"Nb–O": 1.898}, "bond_order": 0.89, "relaxed_force_constant_N_per_m": 368, "ligand's_intrinsic_charge_e": -0.39}], "angles_degrees": {"N–Nb–O": [108], "O–Nb–O": [111]}, "centre's_charge_e": {"intrinsic": 1.58, "Bader": 2.61}, "dipole_moment_D": 1.77, "highest_filled_level_eV": -7.12, "orbital_gap_eV": 6.79, "zero_point_energy_kJ_per_mol": 660.9, "entropy_at_298_K_J_per_mol_K": 568, "strongest_harmonic_infrared_bands_[cm⁻¹,km/mol]": [[581, 322], [1161, 847], [1185, 315], [1333, 267], [3011, 299]], "atoms_Å": "Nb 0.000 0.000 0.000; C -0.958 -3.835 -0.072; C -0.363 -2.942 -1.160; C 1.001 -3.482 -1.588; C -1.304 -2.891 -2.363; N -0.198 -1.618 -0.639; H -1.095 -4.855 -0.440; H -1.927 -3.449 0.247; H -0.296 -3.866 0.796; H 1.682 -3.510 -0.736; H 1.437 -2.842 -2.357; H 0.907 -4.493 -1.991; H -0.889 -2.248 -3.140; H -1.450 -3.890 -2.781; H -2.275 -2.493 -2.067; C -1.171 -0.820 2.778; O -0.622 0.001 1.793; H -2.148 -0.435 3.085; H -0.519 -0.837 3.657; H -1.297 -1.846 2.418; C -1.877 1.217 -2.178; O -1.025 1.182 -1.074; H -2.871 1.560 -1.876; H -1.488 1.913 -2.928; H -1.975 0.228 -2.638; C 3.088 -0.076 -0.451; O 1.846 0.436 -0.077; H 3.749 -0.129 0.419; H 2.993 -1.080 -0.877; H 3.553 0.576 -1.196"}}, {"species": "Nb(NtBu)(OMe)2", "name": "(tert-butylimido)dimethoxoniobium", "formula": "C6H15NNbO2", "spin": "doublet", "⟨S²⟩_in_ωB97M-V": 0.755, "starts_relaxed": {"by the learned potential": 32, "by DFT, until clearly higher": 3}, "in_PBE0-D3(BJ)": {"bonds_to_the_centre": [{"ligand": "NtBu", "count": 1, "distances_Å": {"Nb–N": 1.753}, "bond_order": 2.07, "relaxed_force_constant_N_per_m": 682, "ligand's_intrinsic_charge_e": -0.41}, {"ligand": "OMe", "count": 2, "distances_Å": {"Nb–O": 1.895}, "bond_order": 0.92, "relaxed_force_constant_N_per_m": 368, "ligand's_intrinsic_charge_e": -0.39}], "angles_degrees": {"N–Nb–O": [115], "O–Nb–O": [126]}, "centre's_charge_e": {"intrinsic": 1.19, "Bader": 2.07}, "centre's_intrinsic_spin_population": 1.1, "dipole_moment_D": 0.53, "highest_filled_level_eV": -5.21, "orbital_gap_eV": 3.64, "zero_point_energy_kJ_per_mol": 549.3, "entropy_at_298_K_J_per_mol_K": 530, "strongest_harmonic_infrared_bands_[cm⁻¹,km/mol]": [[1181, 763], [1196, 156], [1319, 242], [3013, 201], [3130, 141]], "atoms_Å": "Nb 0.000 0.000 0.000; C -0.512 2.947 -2.546; C -1.373 2.534 -1.353; C -1.483 3.691 -0.362; C -2.765 2.123 -1.831; N -0.755 1.423 -0.690; H 0.485 3.235 -2.208; H -0.411 2.116 -3.245; H -0.958 3.793 -3.074; H -0.493 3.980 -0.006; H -2.085 3.398 0.499; H -1.950 4.558 -0.836; H -2.695 1.281 -2.521; H -3.261 2.951 -2.344; H -3.381 1.821 -0.983; C 2.986 0.119 -1.136; O 1.836 -0.210 -0.423; H 2.869 1.075 -1.656; H 3.837 0.195 -0.454; H 3.208 -0.657 -1.875; C -2.467 -1.977 0.444; O -1.205 -1.389 0.461; H -2.475 -2.838 -0.231; H -2.727 -2.327 1.447; H -3.231 -1.266 0.114"}}, {"species": "OMe", "name": "methoxyl radical", "formula": "CH3O", "smiles": "C[O]", "spin": "doublet", "⟨S²⟩_in_ωB97M-V": 0.754}], "run_times": ["search over shapes, conformers and spins, with the learned potential OrbMol-v2, 3 runs (5 to 30 atoms): 16 to 365 s each on 4 vCPUs (AMD EPYC).", "PBE0-D3(BJ) relaxations and vibrations, in the DFT code, 2 runs (25 to 30 atoms): 362 to 838 s each on 16 vCPUs (AMD EPYC).", "single points in four functionals, with PBE0's charges and bond orders, in the DFT code, 2 runs (25 to 30 atoms): 232 to 295 s each on 16 vCPUs (AMD EPYC).", "PBE0-D3(BJ) relaxations and vibrations, in the DFT code (5 atoms): 26 s on 4 vCPUs (AMD EPYC).", "single points in four functionals, with PBE0's charges and bond orders, in the DFT code (5 atoms): 17 s on 4 vCPUs (AMD EPYC).", "PBE0 single points without and with spin–orbit coupling, in the DFT code, 2 runs (25 to 30 atoms): 50 to 223 s each on 8 vCPUs (AMD EPYC).", "CCSD(T) in a triple-zeta basis, and MP2 in a quadruple-zeta one, in the DFT code, 2 runs (25 to 30 atoms): 50 to 94 s each on one H200.", "PBE0 single points without and with spin–orbit coupling, in the DFT code (5 atoms): 7 s on 4 vCPUs (AMD EPYC).", "CCSD(T) in a triple-zeta basis, and MP2 in a quadruple-zeta one, in the DFT code (5 atoms): 16 s on 4 vCPUs (AMD EPYC).", "PBE0-D3(BJ) single points of the two unrelaxed fragments, in the DFT code (25 atoms): 27 s on 8 vCPUs (AMD EPYC)."]}